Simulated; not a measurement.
{"formula": "C33H33Fe3MoO3P3", "space_group": "R3", "property": "band gap", "method": {"name": "HSE06, without phonons or spin–orbit coupling, but for the values that name the coupling", "program": "dft", "known_error": "In our tests on crystals of molecules or rare-gas atoms, HSE06's gap was 2 to 4.6 eV narrower than our G₀W₀'s and 3.8 narrower than one measured band gap, though 0.3 above one edge of absorption."}, "notes": ["If this gap lies between the filled and the empty d levels of Fe, HSE06 may overstate it, since in pyrite it sets such levels over 1 eV farther apart than GW does (Zhang and Jiang, 2021, Front. Chem. 9, 747972).", "HSE06's band edges were sought on its k-mesh, at points where the ground state's bands lie at or near their edges, and where its own levels pointed to a narrower gap. So a place that symmetry doesn't fix is usually taken from those bands, and is only rough.", "Coordinates of k are in the reciprocal axes of the conventional cell."], "structure": {"cell": {"a": 19.377, "c": 6.851}, "sites": [["Mo", "3a", 0, 0, 0.0054], ["Fe", "9b", 0.0441, 0.5227, 0.6486], ["H", "9b", 0.0055, 0.9183, 0.5763], ["H", "9b", 0.0089, 0.7208, 0.1342], ["H", "9b", 0.0433, 0.8671, 0.2549], ["H", "9b", 0.0451, 0.2461, 0.3097], ["H", "9b", 0.0531, 0.6197, 0.334], ["H", "9b", 0.0554, 0.3485, 0.8038], ["H", "9b", 0.1358, 0.402, 0.2144], ["H", "9b", 0.1432, 0.4651, 0.5303], ["H", "9b", 0.148, 0.7203, 0.1048], ["H", "9b", 0.174, 0.1288, 0.7836], ["H", "9b", 0.2074, 0.4045, 0.6903], ["C", "9b", 0.0201, 0.4371, 0.4458], ["C", "9b", 0.0353, 0.5992, 0.8371], ["C", "9b", 0.0482, 0.2295, 0.811], ["C", "9b", 0.0574, 0.4972, 0.9298], ["C", "9b", 0.0556, 0.5672, 0.3755], ["C", "9b", 0.0855, 0.8467, 0.2356], ["C", "9b", 0.0915, 0.0244, 0.1749], ["C", "9b", 0.1004, 0.8934, 0.7663], ["C", "9b", 0.1407, 0.7688, 0.1569], ["C", "9b", 0.1545, 0.3581, 0.2146], ["C", "9b", 0.1639, 0.3429, 0.7173], ["P", "9b", 0.0153, 0.9071, 0.7775], ["O", "9b", 0.1446, 0.0419, 0.2813]], "relaxed_in": "r²SCAN+rVV10", "starting_structure": "a measured one from the Crystallography Open Database"}, "values": {"band_gap_eV": 4.42, "gap_type": "direct", "valence_top_at": "near k = (1, 0, 0.14)", "conduction_bottom_at": "near k = (1, 0, 0.14)", "least_direct_gap_eV": 4.42, "band_gap_with_spin_orbit_eV": 4.38}, "ground_state": {"method": "r²SCAN+rVV10", "program": "dft", "energy_above_hull_meV_per_atom": 258, "band_gap_eV": 3.03, "magnetic_order": "none"}, "notes_on_the_results": {"notes": ["The valence bands are as high at Γ, to within 0.01 eV.", "The gap with spin–orbit coupling is HSE06's, less the 0.04 eV that the coupling takes from the gap in r²SCAN on this structure."]}, "run_times": {"this_property": ["HSE06 single point with band energies (76 atoms, 7 k-points, bands at 5 k-points): 77 s on 16 vCPUs (AMD EPYC).", "r²SCAN single point, 2 runs (76 atoms): 13 s (16 k-points) and 37 s (54 k-points) on 16 vCPUs (Intel Xeon).", "r²SCAN single point with band energies, 2 runs (76 atoms, 16 k-points): 36 s (bands at 34 k-points) and 54 s (bands at 38 k-points) on 16 vCPUs (Intel Xeon).", "r²SCAN+SOC single point with band energies (76 atoms, 16 k-points, with a search for the band edges over many further k-points): 2.0 min on 16 vCPUs (AMD EPYC).", "Together these used 90 vCPU-minutes.", "Of these, the runs added for a study of the band edges with spin–orbit coupling (methods run: r²SCAN, r²SCAN+SOC) used 70 vCPU-minutes.", "A calculation may also rest on runs that weren't added for it."]}}